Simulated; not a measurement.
{"material": "amorphous SiO₂/largely crystalline HfO₂ with an oxide layer of 75% Nd and 25% In", "family": "dipole layers between amorphous silica and largely crystalline hafnia", "design": {"dopant": "In", "codopant": "Nd", "share": 75}, "added_cations_1e14_per_cm2": {"In": 1.81, "Nd": 5.44}, "method": "Learned potentials made this structure. NEP89 quenched the two films, and PET-MAD relaxed them, and then, with every mass set to 25 u, melted the middle of the stack at 5000 K, held it at 3200 K for 4.5 ps, cooled it to 1400 K in 9 ps and then to 100 K, and relaxed it. r²SCAN in our DFT code at 500 eV (PAW, Γ point, dipole correction) then relaxed it for up to 12 steps, towards 0.12 eV/Å. Atoms tagged 0 stayed where the potentials put them, and those tagged 2 moved as one body. The undoped stacks' and crystalline oxides' values were calculated beforehand in our DFT code, with the same PAW files. A threshold shift is the vacuum step of a blank, which is the same stack with a layer of HfO₂, less this stack's. The learned potential is poor for open 4f shells, so it melted La in place of Nd, and only the DFT relaxation tells the two apart. There Nd is trivalent, with its 4f electrons held in the core, so their levels are left out of the gap.", "check_against_measurements": "This method missed its check: for six elements, differences between mean shifts were 0.32 V off, where 0.25 was allowed and predicting no change gives 0.44. That supports a large change's direction, and not its size. The other quantities are unchecked. No measured shift was compared for In. No measured shift was compared for Nd.", "limits": "There is no silicon channel, gate metal or fixed charge, and the layer was put at the interface by hand. The potentials have no explicit long-range electrostatics. PET-MAD's energies favour large dipoles more than r²SCAN's do, so it probably exaggerates differences between layers. The slab's free faces can set its gap. The melt's height is fixed by an assumed volume for each oxide, which the added thickness mostly repeats.", "note": "This is one small glass. Its step scatters from glass to glass by 0.6 to 1.2 V, depending on the layer, so only the mean of many is a prediction. A state's shares are as our DFT code divides it among the atoms, and another division would give other shares.", "caution": "Some of these results are doubtful; see the notes after them.", "zero_of_the_shifts": "The blank only adds HfO₂ to HfO₂, which should shift nothing, yet its vacuum step lies 0.26 ± 0.05 V from that of the stack with no layer, for an unknown cause. So the zero of these shifts is unsure by about that much, and those from the blank were mostly more negative than the measured ones.", "threshold_shift_of_all_cells_V": {"mean": -0.506, "standard_error": 0.07, "cells": 128, "mean_from_the_stack_with_no_layer": -0.242}, "r2SCAN": {"vacuum_step_hafnia_less_silica_eV": -0.777, "slab_gap_eV": 3.416, "highest_filled_state_shares": {"O": 0.95, "Si": 0.04, "Hf": 0.0, "In": 0.0, "Nd": 0.01}, "lowest_empty_state_shares": {"O": 0.58, "Si": 0.15, "Hf": 0.02, "In": 0.16, "Nd": 0.1}, "threshold_shift_V": -0.782, "largest_force_left_eV_per_angstrom": 0.153, "dopants": {"In": {"effective_coordination_number": 4.57, "oxygen_bond_angstrom": 2.11, "share_of_its_oxygens_on_Si": 0.43, "share_of_its_oxygens_on_Hf": 0.43}, "Nd": {"effective_coordination_number": 4.94, "oxygen_bond_angstrom": 2.383, "share_of_its_oxygens_on_Si": 0.57, "share_of_its_oxygens_on_Hf": 0.43}}, "Si_O_Si_bridges": 39, "oxygens_on_one_Si": 17, "O_O_bonds": 0}, "structure_from_the_learned_potentials": {"cell_angstrom": [10.5, 10.5, 29.0], "elements": "O O Si O O O O Si Si O O Si O O O Si O O Si Si Si O O Si O O O Si O O Si Si O O O O O Si Si O O O Si Si O O Si O O Si O O O O O O O O O Si O Si Si O O O O Si Si O O Si O Hf O Hf O Hf Hf O O Hf Hf O O O O Hf O O O O O O O Hf O Hf O Hf O Hf O O Hf O O Hf O O O Hf O Hf O O O O O Hf O O O Hf O O O O Hf Hf O Hf Hf Hf O O O Hf O O O O O Hf O In O O Nd O Nd O Nd O O O O O Nd Nd In O Nd O", "tags": "01110100010100111001001000001100110001001010111011101010000110101111011111221112112122221122211211111212211122222222111112111212122112122221122211111111111111111111", "positions_angstrom": [[2.293, 9.936, 7.01], [7.988, 0.243, 9.871], [7.355, 0.174, 16.633], [2.7, 5.804, 10.307], [10.026, 10.475, 7.215], [0.789, 0.732, 15.425], [7.614, 9.796, 5.906], [3.198, 8.731, 6.415], [0.568, 2.601, 8.483], [8.188, 2.27, 11.67], [9.346, 1.275, 5.118], [4.938, 9.148, 10.902], [1.461, 1.271, 8.49], [9.196, 4.045, 5.249], [6.766, 4.561, 13.008], [5.878, 6.443, 9.49], [10.153, 3.052, 16.3], [6.15, 9.936, 8.062], [1.002, 10.329, 7.909], [1.017, 9.581, 15.705], [3.392, 6.002, 7.291], [3.493, 7.612, 7.568], [10.243, 8.95, 16.556], [0.441, 7.893, 5.615], [5.853, 1.203, 6.1], [0.282, 7.858, 7.257], [1.754, 5.787, 7.358], [6.083, 5.442, 6.557], [7.979, 9.016, 13.46], [1.141, 0.124, 11.616], [0.398, 6.431, 8.067], [9.341, 2.633, 6.039], [5.511, 8.661, 12.336], [5.505, 0.084, 10.461], [2.081, 8.043, 5.343], [0.166, 2.857, 6.941], [4.703, 9.292, 5.934], [2.945, 4.319, 9.604], [6.062, 10.117, 6.445], [10.09, 9.16, 5.034], [6.239, 5.312, 10.498], [6.029, 2.026, 8.561], [6.801, 7.955, 13.108], [9.2, 10.286, 5.81], [1.064, 9.402, 9.272], [1.542, 3.774, 9.024], [1.728, 9.404, 10.76], [9.614, 5.577, 7.471], [1.376, 7.961, 11.433], [7.384, 5.305, 11.754], [9.772, 2.716, 9.485], [6.267, 6.156, 8.0], [9.125, 1.82, 14.094], [4.55, 5.86, 6.09], [3.355, 9.376, 10.814], [10.116, 6.56, 5.103], [7.469, 5.895, 5.784], [5.995, 3.833, 6.561], [8.076, 2.392, 7.018], [6.546, 0.532, 9.254], [5.336, 7.854, 9.89], [9.087, 5.544, 5.895], [9.395, 3.176, 11.053], [3.85, 4.76, 8.261], [0.945, 5.658, 12.293], [6.374, 7.128, 14.446], [6.254, 1.14, 15.986], [1.313, 6.407, 10.936], [6.465, 2.39, 7.043], [2.509, 9.45, 16.378], [0.296, 6.449, 9.653], [9.881, 1.633, 15.503], [6.417, 4.762, 20.165], [8.061, 1.059, 19.908], [4.656, 0.611, 21.957], [8.148, 1.873, 23.536], [10.269, 6.021, 15.261], [1.211, 6.159, 19.817], [2.914, 3.487, 18.599], [6.394, 3.024, 23.965], [6.214, 4.011, 16.267], [6.317, 8.783, 18.56], [9.895, 4.459, 22.433], [9.853, 2.059, 20.086], [4.656, 5.861, 21.951], [9.902, 0.582, 23.91], [1.145, 0.616, 21.952], [4.65, 7.12, 23.533], [6.34, 2.1, 20.042], [8.248, 7.786, 18.238], [9.904, 8.274, 23.963], [8.152, 8.589, 22.149], [4.653, 8.588, 22.144], [6.34, 9.966, 20.311], [6.874, 9.126, 16.43], [4.649, 1.873, 23.536], [2.955, 2.028, 20.103], [4.673, 6.187, 19.815], [9.96, 7.25, 20.076], [6.42, 3.6, 18.367], [1.182, 10.114, 18.489], [1.146, 1.874, 23.534], [0.266, 2.847, 11.864], [1.145, 3.34, 22.143], [1.148, 7.124, 23.529], [2.963, 9.978, 20.28], [2.862, 3.48, 16.5], [9.871, 3.485, 18.576], [6.405, 0.583, 23.907], [4.648, 3.335, 22.141], [2.898, 5.831, 23.895], [9.901, 9.711, 22.436], [8.144, 5.866, 21.952], [2.897, 4.454, 22.43], [8.146, 3.339, 22.145], [1.14, 5.864, 21.949], [2.646, 5.912, 15.053], [2.871, 4.768, 20.252], [6.408, 7.286, 19.959], [10.099, 8.736, 18.653], [2.987, 7.307, 19.999], [2.899, 8.271, 23.961], [7.512, 6.911, 12.022], [4.671, 0.921, 19.848], [9.919, 4.732, 20.247], [6.399, 5.831, 23.909], [1.235, 7.582, 18.311], [6.399, 8.273, 23.966], [2.904, 8.844, 18.522], [6.404, 9.706, 22.438], [8.156, 0.616, 21.954], [1.155, 0.99, 19.897], [8.189, 6.184, 19.795], [6.397, 4.458, 22.435], [4.633, 2.336, 18.204], [9.896, 3.025, 23.963], [2.899, 0.582, 23.903], [8.15, 7.121, 23.537], [2.898, 3.023, 23.961], [4.624, 10.121, 18.254], [9.745, 10.017, 20.217], [1.151, 8.591, 22.139], [9.895, 5.832, 23.905], [2.902, 9.707, 22.436], [4.069, 1.96, 13.951], [1.185, 6.877, 13.928], [8.757, 4.709, 11.12], [4.675, 7.559, 18.022], [4.757, 5.778, 15.966], [8.85, 0.654, 16.289], [9.12, 0.263, 11.953], [8.226, 4.974, 18.216], [2.414, 2.144, 12.229], [0.889, 8.861, 14.251], [4.581, 4.922, 18.251], [7.562, 10.485, 18.262], [1.1, 4.89, 18.19], [1.163, 2.397, 18.423], [6.813, 2.701, 14.202], [8.521, 7.526, 15.655], [1.167, 4.655, 16.036], [3.536, 3.289, 10.65], [3.801, 1.278, 16.039], [8.122, 2.465, 18.304]]}, "structure_after_r2SCAN": {"cell_angstrom": [10.5, 10.5, 29.0], "elements": "O O Si O O O O Si Si O O Si O O O Si O O Si Si Si O O Si O O O Si O O Si Si O O O O O Si Si O O O Si Si O O Si O O Si O O O O O O O O O Si O Si Si O O O O Si Si O O Si O Hf O Hf O Hf Hf O O Hf Hf O O O O Hf O O O O O O O Hf O Hf O Hf O Hf O O Hf O O Hf O O O Hf O Hf O O O O O Hf O O O Hf O O O O Hf Hf O Hf Hf Hf O O O Hf O O O O O Hf O In O O Nd O Nd O Nd O O O O O Nd Nd In O Nd O", "tags": "01110100010100111001001000001100110001001010111011101010000110101111011111221112112122221122211211111212211122222222111112111212122112122221122211111111111111111111", "positions_angstrom": [[2.293, 9.936, 7.01], [8.014, 0.201, 9.821], [7.036, 0.307, 16.188], [2.734, 5.816, 10.251], [10.026, 10.475, 7.215], [0.344, 0.878, 14.9], [7.614, 9.796, 5.906], [3.198, 8.731, 6.415], [0.568, 2.601, 8.483], [7.864, 2.329, 11.404], [9.346, 1.275, 5.118], [4.868, 9.209, 10.803], [1.461, 1.271, 8.49], [9.196, 4.045, 5.249], [6.723, 4.687, 12.936], [5.828, 6.492, 9.466], [9.72, 3.198, 15.81], [6.15, 9.936, 8.062], [1.002, 10.329, 7.909], [0.63, 9.755, 15.232], [3.392, 6.002, 7.291], [3.493, 7.612, 7.568], [9.884, 9.04, 16.048], [0.441, 7.893, 5.615], [5.853, 1.203, 6.1], [0.282, 7.858, 7.257], [1.754, 5.787, 7.358], [6.083, 5.442, 6.557], [7.875, 9.087, 13.253], [1.047, 0.135, 11.501], [0.398, 6.431, 8.067], [9.341, 2.633, 6.039], [5.356, 8.708, 12.253], [5.517, 0.126, 10.436], [2.081, 8.043, 5.343], [0.166, 2.857, 6.941], [4.703, 9.292, 5.934], [2.962, 4.313, 9.592], [6.062, 10.117, 6.445], [10.09, 9.16, 5.034], [6.103, 5.314, 10.45], [6.029, 2.026, 8.561], [6.706, 8.032, 12.918], [9.2, 10.286, 5.81], [1.025, 9.36, 9.225], [1.536, 3.764, 9.06], [1.683, 9.405, 10.704], [9.614, 5.577, 7.471], [1.451, 7.936, 11.384], [7.305, 5.368, 11.65], [9.74, 2.736, 9.429], [6.267, 6.156, 8.0], [8.51, 1.734, 13.825], [4.55, 5.86, 6.09], [3.301, 9.498, 10.674], [10.116, 6.56, 5.103], [7.469, 5.895, 5.784], [5.995, 3.833, 6.561], [8.076, 2.392, 7.018], [6.57, 0.544, 9.24], [5.277, 7.912, 9.811], [9.087, 5.544, 5.895], [9.171, 3.176, 10.949], [3.85, 4.76, 8.261], [0.91, 5.593, 12.182], [6.243, 7.18, 14.228], [5.964, 1.28, 15.508], [1.338, 6.378, 10.878], [6.465, 2.39, 7.043], [2.126, 9.699, 15.916], [0.29, 6.46, 9.639], [9.437, 1.738, 15.135], [5.999, 4.964, 19.618], [7.618, 1.304, 19.42], [4.205, 0.815, 21.44], [7.697, 2.076, 23.019], [9.979, 6.123, 14.845], [0.794, 6.334, 19.294], [2.474, 3.632, 18.086], [5.943, 3.228, 23.448], [5.733, 4.118, 15.807], [5.878, 8.969, 18.059], [9.443, 4.662, 21.917], [9.406, 2.288, 19.597], [4.204, 6.064, 21.435], [9.45, 0.786, 23.393], [0.693, 0.82, 21.436], [4.199, 7.324, 23.016], [5.884, 2.296, 19.578], [7.846, 8.007, 17.808], [9.452, 8.477, 23.446], [7.7, 8.792, 21.633], [4.202, 8.791, 21.628], [5.846, 10.136, 19.822], [6.563, 9.265, 15.984], [4.198, 2.076, 23.019], [2.518, 2.201, 19.576], [4.253, 6.351, 19.299], [9.558, 7.458, 19.583], [5.948, 3.762, 17.818], [0.763, 10.304, 17.987], [0.694, 2.077, 23.018], [-0.086, 2.702, 11.895], [0.694, 3.544, 21.626], [0.696, 7.327, 23.013], [2.534, 10.155, 19.769], [2.396, 3.388, 16.006], [9.436, 3.691, 18.063], [5.953, 0.786, 23.391], [4.196, 3.538, 21.624], [2.446, 6.035, 23.378], [9.45, 9.914, 21.92], [7.692, 6.07, 21.436], [2.445, 4.657, 21.914], [7.694, 3.543, 21.628], [0.688, 6.068, 21.433], [2.377, 6.033, 14.778], [2.43, 4.942, 19.742], [5.972, 7.475, 19.448], [9.702, 8.944, 18.181], [2.578, 7.484, 19.481], [2.447, 8.474, 23.444], [7.393, 6.996, 11.808], [4.248, 1.089, 19.354], [9.466, 4.946, 19.716], [5.947, 6.035, 23.392], [0.82, 7.764, 17.813], [5.947, 8.476, 23.45], [2.48, 9.017, 18.031], [5.952, 9.91, 21.922], [7.705, 0.819, 21.438], [0.689, 1.188, 19.392], [7.768, 6.387, 19.282], [5.945, 4.661, 21.919], [4.223, 2.48, 17.706], [9.444, 3.228, 23.446], [2.447, 0.785, 23.386], [7.698, 7.324, 23.02], [2.446, 3.226, 23.444], [4.177, 10.298, 17.722], [9.315, 10.246, 19.707], [0.699, 8.794, 21.622], [9.443, 6.036, 23.388], [2.45, 9.91, 21.919], [3.882, 1.955, 13.542], [0.945, 7.05, 13.674], [8.666, 4.756, 10.998], [4.275, 7.715, 17.484], [4.481, 6.008, 15.544], [8.587, 0.774, 16.123], [9.039, 0.353, 11.92], [7.837, 5.277, 17.612], [2.186, 2.16, 12.019], [0.629, 9.035, 13.786], [4.112, 5.083, 17.733], [7.008, 10.724, 17.829], [0.709, 5.059, 17.664], [0.693, 2.585, 17.946], [6.285, 2.646, 13.605], [8.22, 7.427, 15.501], [0.828, 4.677, 15.519], [3.546, 3.284, 10.632], [3.546, 1.337, 15.694], [7.676, 2.716, 17.834]]}, "notes_on_the_results": {"known_limit": "Where our DFT code holds a lanthanide's 4f shell in the core, it uses pslibrary's PAW files with an added f projector. That projector was set by agreement with VASP, so a repeat in VASP isn't wholly independent. "}, "run_times": ["melt and quench of 2 cells with the learned potential PET-MAD, 64 runs (164 atoms): 2,383 to 6,488 s each on 4 vCPUs (AMD EPYC, Intel Xeon).", "r²SCAN relaxation in our DFT code, 128 runs (164 atoms): 178 to 1,226 s each on 16 vCPUs (AMD EPYC, Intel Xeon).", "HSE06 single point in our DFT code, 4 runs (164 atoms): 500 to 1,017 s each on 16 vCPUs (AMD EPYC, Intel Xeon)."]}